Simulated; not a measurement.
{"formula": "Sr2CrReO6", "space_group": "Fm-3m", "property": "relaxed structure and formation energy", "method": {"name": "r²SCAN", "program": "dft", "known_error": "On oxides and halides in our tests, it missed measured formation enthalpies by 0.07 eV per atom and volumes by 1% on average. Its competing phases and elements may have used any of our builds. Put on one zero, their energies agreed within 0.13 meV per atom in nine of ten, but about one magnetic run in fifty ended in another state."}, "notes": ["A learned potential took the relaxation's first steps, and DFT finished it. No distortion of lower symmetry was looked for, except any that an order of spins or orbitals brings, so the crystal may be unstable against one.", "The values with spin–orbit coupling rest on a further run, with no atom moved and the spins started along c. All the others leave it out.", "The hull is built from a list of measured and predicted phases of these elements, in the same method. Most of those were relaxed by a learned potential and then loosely by DFT, which in a few left the potential's cell as it was.", "In our tests the cohesive energies of 22 transition metals missed by 0.4 eV per atom on average, and a compound carries its elements' errors in proportion.", "The states at the Fermi level are averaged over about 0.1 eV.", "The relaxed crystal is itself among the listed phases, one from the Materials Project.", "Without a U, r²SCAN can turn an insulating oxide or halide with moments into a metal.", "The magnetic orders were compared without spin–orbit coupling, which is strong on Re, and can change which is lowest.", "r²SCAN can give a metal moments that are too large, or that the real one lacks, and can choose the wrong order."], "structure": {"cell": {"a": 7.809}, "sites": [["Sr", "8c", 0.25, 0.25, 0.25], ["Cr", "4a", 0, 0, 0], ["Re", "4b", 0.5, 0.5, 0.5], ["O", "24e", 0.2505, 0, 0]], "relaxed_in": "r²SCAN", "before_relaxation": {"source": "a calculated one from the Materials Cloud three-dimensional crystals database, as copied in the data set Massive Atomic Diversity", "space_group": "Fm-3m", "cell": {"a": 7.744}, "sites": [["Sr", "8c", 0.25, 0.25, 0.25], ["Cr", "4a", 0, 0, 0], ["Re", "4b", 0.5, 0.5, 0.5], ["O", "24e", 0.2491, 0, 0]]}}, "values": {"formation_energy_eV_per_atom": -2.606, "energy_above_hull_meV_per_atom": 0, "cohesive_energy_eV_per_atom": 5.77, "band_gap_eV": 0.0, "states_at_fermi_level_per_eV_per_atom": 0.26, "unenhanced_sommerfeld_coefficient_mJ_per_K2_per_mol_of_atoms": 0.6, "density_g_per_cm3": 7.11, "volume_Å3_per_atom": 11.9, "magnetic_order": "ferrimagnetic", "kind_of_order_is_decided_in_this_method": true, "net_moment_μB_per_formula_unit": 1.0, "formation_energy_with_spin_orbit_eV_per_atom": -2.602, "band_gap_with_spin_orbit_eV": 0.0, "states_at_fermi_level_with_spin_orbit_per_eV_per_atom": 0.26, "dimensions_of_bonding": 3, "is_polar": false, "nearest_neighbours_Å": {"Re–O": 1.95, "Cr–O": 1.96, "Sr–O": 2.76}, "neighbours": {"Sr": "12 O at 2.76 Å [SrO₁₂ cuboctahedron]", "Cr": "6 O at 1.96 Å [CrO₆ octahedron]", "Re": "6 O at 1.95 Å [ReO₆ octahedron]", "O": "1 Re at 1.95 Å, 1 Cr at 1.96 Å (Re–O–Cr 180°) and 4 Sr at 2.76 Å"}, "shortest_distances_of_other_pairs_Å": {"Sr–Cr": 3.38, "Sr–Re": 3.38, "Sr–Sr": 3.9, "Cr–Re": 3.9}, "lowest_mixture_of_other_formulas": [{"formula": "SrCr2O4", "space_group": "Pmmn", "share_of_atoms": 0.35, "formation_energy_eV_per_atom": -2.68, "structure_is_from": "the Materials Project"}, {"formula": "SrReO3", "space_group": "C2/m", "share_of_atoms": 0.333, "formation_energy_eV_per_atom": -2.375, "structure_is_by_analogy": true}, {"formula": "Sr5Re2O12", "space_group": "R-3c", "share_of_atoms": 0.317, "formation_energy_eV_per_atom": -2.682, "structure_is_from": "the Materials Project"}], "energy_above_that_mixture_meV_per_atom": -27}, "measured": ["Measured on Sr2CrReO6 (Fm-3m): band gap 0.21 eV (film, optical absorption and electrical transport).", "Measured on Sr2CrReO6 (Fm-3m): saturation moment per atom 0.129 μB (film, magnetometry)."], "notes_on_the_results": {"notes": ["Through its 12 O, Sr shares faces with 6 Sr, 4 Cr and 4 Re, and corners with 12 Sr. Through its 6 O, Cr shares faces with 8 Sr, and corners with 6 Re. Through its 6 O, Re shares faces with 8 Sr, and corners with 6 Cr.", "The formation energy is relative to fcc Sr (ferromagnetic in r²SCAN, unlike the real metal; the moments lower that metal by about 8 meV per Sr atom), antiferromagnetic bcc Cr, hcp Re and O₂ molecules.", "Another structure of this formula, one from our own calculations in space group I4/m, is level with the crystal, and has nearly the same volume.", "Its electrons could fill whole bands, but these overlap the next by at least 1.70 eV."]}, "run_times": {"relaxation_and_ground_state": ["r²SCAN single point, 8 runs: from 6 s (10 atoms, 4×4×4 k-mesh, spin-polarised) to 15 s (10 atoms, 9×9×9 k-mesh, spin-polarised) on 4 vCPUs (Intel Xeon), summing to 82 s.", "r²SCAN relaxation (10 atoms, 7×7×7 k-mesh, spin-polarised, 5 steps): 47 s on 4 vCPUs (Intel Xeon 6975P-C).", "r²SCAN single point (40 atoms, 54 k-points, spin-polarised, light settings): 2.4 min on 4 vCPUs (Intel Xeon Platinum 8259CL).", "r²SCAN single point with band energies, 2 runs (10 atoms, 9×9×9 k-mesh, spin-polarised): 10 s (bands at 13 k-points) and 15 s (bands at 72 k-points) on 4 vCPUs (Intel Xeon 6975P-C).", "r²SCAN single point with density of states (10 atoms, 6×6×6 k-mesh, 12×12×12 k-mesh for the density of states, spin-polarised): 12 s on 4 vCPUs (Intel Xeon Platinum 8488C).", "r²SCAN+SOC single point with density of states (10 atoms, 6×6×6 k-mesh, 12×12×12 k-mesh for the density of states): 1.8 min on 4 vCPUs (AMD EPYC 9R45).", "Together these used 28 vCPU-minutes."]}}